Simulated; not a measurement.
{"formula": "Cs2Pd3US6", "space_group": "Fmmm", "property": "relaxed structure and formation energy", "method": {"name": "r²SCAN+rVV10", "program": "dft", "known_error": "On compounds of Pa to Cm in our tests, with or without rVV10, it missed over 50 measured formation enthalpies by 0.07 to 0.08 eV per atom and 147 volumes by 2.2% on average."}, "notes": ["The values with spin–orbit coupling rest on a further run, with no atom moved and the spins started along c. All the others leave it out. With Pa to Cm we haven't tested the coupling's effect on the formation energy against measurement, and it can differ much between functionals and between programs.", "The hull is built from a list of measured and predicted phases of these elements, in the same method. Most of those were relaxed by a learned potential and then loosely by DFT, which in a few left the potential's cell as it was.", "In our tests the cohesive energies of 22 transition metals missed by 0.4 eV per atom on average, and a compound carries its elements' errors in proportion.", "In our tests the cohesive energies of Th to Cm missed by up to 1 eV per atom.", "A label such as Cs1 counts that element's sites, in the structure's order.", "The formation energy is relative to bcc Cs, fcc Pd (ferromagnetic in r²SCAN+rVV10, unlike the real metal; the moments lower that metal by about 10 meV per Pd atom), α-U and orthorhombic S₈.", "Our list of phases has no other structure of this formula, so none was compared.", "A partly filled 5f shell has several states in r²SCAN, and a calculation can end in one that is up to 0.1 eV per atom above the lowest, with another gap and another ranking of the magnetic orders.", "The moments on uranium are the spins alone, without the orbital moment, which opposes the spin and is usually as large or larger. The real moments on uranium, and their order, may be quite different, or they may vanish.", "Uranium has no stable isotope, so this crystal is radioactive.", "Its two gaps alone don't show whether spin–orbit coupling has inverted the bands.", "r²SCAN+rVV10 can choose the wrong magnetic order, or give one to a crystal that really has none."], "caution": "Some of these results are doubtful; see the notes after them.", "values": {"formation_energy_eV_per_atom": -1.15, "energy_above_hull_meV_per_atom": 0, "cohesive_energy_eV_per_atom": 4.43, "band_gap_eV": 0.1, "gap_is_direct": false, "least_direct_gap_eV": 0.27, "density_g_per_cm3": 5.39, "volume_Å3_per_atom": 26.09, "magnetic_order": "ferromagnetic", "kind_of_order_is_decided_in_this_method": false, "net_moment_μB_per_formula_unit": 2.0, "formation_energy_with_spin_orbit_eV_per_atom": -1.152, "band_gap_with_spin_orbit_eV": 0.06, "dimensions_of_bonding": 3, "is_polar": false, "nearest_neighbours_Å": {"Pd–S": 2.35, "U–S": 2.72, "Cs–S": 3.39}, "neighbours": {"Cs1": "8 S at 3.39 Å", "Cs2": "10 S (2 at 3.72, 4 at 3.76 and 4 at 3.82 Å)", "Pd1 and Pd2": "4 S at 2.35 to 2.37 Å, 2 Pd at 3.12 to 3.16 Å and 2 U at 3.31 to 3.36 Å [PdS₄ square, angles 85 to 94°]", "U": "6 S (4 at 2.72 and 2 at 2.75 Å) and 6 Pd (2 at 3.31, 2 at 3.32 and 2 at 3.36 Å) [US₆ trigonal prism]", "S1 and S2": "2 Pd at 2.35 to 2.37 Å (83 to 84° apart), 1 U at 2.72 to 2.75 Å and 3 Cs at 3.39 to 3.82 Å"}, "lowest_mixture_of_other_formulas": [{"formula": "Cs2Pd3S4", "space_group": "Fmmm", "share_of_atoms": 0.586, "formation_energy_eV_per_atom": -0.896, "structure_is_from": "the Materials Project"}, {"formula": "Cs2Pd4U6S17", "space_group": "P4/mnc", "share_of_atoms": 0.351, "formation_energy_eV_per_atom": -1.451, "structure_is_from": "the Materials Project"}, {"formula": "CsPdUS3", "space_group": "Cmcm", "share_of_atoms": 0.036, "formation_energy_eV_per_atom": -1.467, "structure_is_from": "Alexandria"}, {"formula": "Cs4U3S10", "space_group": "I4/mmm", "share_of_atoms": 0.026, "formation_energy_eV_per_atom": -1.594, "structure_is_from": "Alexandria"}], "energy_above_that_mixture_meV_per_atom": -20}, "measured": ["Measured at 100 K: a = 9.787 Å, b = 15.008 Å and c = 16.977 Å (Oh et al., Inorganic Chemistry, 2012; COD 4328810). The relaxed volume is 0.4% larger. In the measured cell, the relaxed fractional coordinates put every atom within 0.03 Å of its measured place.", "Measured: volume 25.98 Å³/atom (100 K, diffraction)."], "structure": {"cell": {"a": 9.768, "b": 15.107, "c": 16.97}, "sites": [["Cs", "8f", 0.25, 0.25, 0.25], ["Cs", "8h", 0, 0.2037, 0], ["Pd", "8g", 0.3249, 0, 0], ["Pd", "16n", 0.162, 0, 0.1581], ["U", "8i", 0, 0, 0.3326], ["S", "16m", 0, 0.1051, 0.2006], ["S", "32p", 0.1914, 0.1068, 0.3997]], "relaxed_in": "r²SCAN+rVV10", "before_relaxation": {"source": "a measured one from the Crystallography Open Database", "space_group": "Fmmm", "cell": {"a": 9.787, "b": 15.008, "c": 16.977}, "sites": [["Cs", "8f", 0.25, 0.25, 0.25], ["Cs", "8h", 0, 0.2045, 0], ["Pd", "8g", 0.3228, 0, 0], ["Pd", "16n", 0.1609, 0, 0.1574], ["U", "8i", 0, 0, 0.3332], ["S", "16m", 0, 0.1052, 0.2005], ["S", "32p", 0.1921, 0.1068, 0.3998]]}}, "notes_on_the_results": {"notes": ["A learned potential took the relaxation's first steps, and DFT finished it. Its relaxation looked for no distortion of lower symmetry, except any that an order of spins or orbitals brings. A separate calculation of its harmonic phonons, in the same method, gave an imaginary mode. That may mean that the crystal would distort at 0 K, but in a metal or a magnet it can also be only an error of that calculation. These values are for the structure as given.", "Through its 4 S, each Pd shares edges with 2 Pd and 2 U. Through its 6 S, U shares edges with 6 Pd. That count leaves out Cs.", "The relaxed crystal is itself among the listed phases, one from the Materials Project, and the Materials Project or the COD lists a sample in its space group.", "The magnetic order is undecided, since the lowest states are too close to rank with confidence.", "The gap depends on the order: in r²SCAN+rVV10 and on the same k-points, another state, with opposed spins and no net moment, has a gap that is 0.21 eV wider.", "The band gap is indirect, from Γ to a point near k = (0.33, 0, 1). Both edges of the gap belong to the majority spin. The least direct gap within one spin lies at a point near k = (0.3, 0, 0.89). r²SCAN puts the filled 5f levels of uranium too high and the empty ones too low, so the real gap may be much wider than r²SCAN's. Here k is in the reciprocal axes of the conventional cell."]}, "run_times": {"relaxation_and_ground_state": ["r²SCAN+rVV10 single point, 15 runs (spin-polarised): from 41 s (24 atoms, 36 k-points, light settings) to 4.5 min (48 atoms, 16 k-points, light settings) on 16 vCPUs (AMD EPYC), summing to 34 min.", "r²SCAN+rVV10 single point (24 atoms, 32 k-points, light settings): 68 s on 4 vCPUs (AMD EPYC).", "r²SCAN+rVV10 relaxation, 2 runs (spin-polarised): 13 min (48 atoms, 3×3×3 k-mesh, 6 steps) and 14 min (24 atoms, 4×4×4 k-mesh, 7 steps) on 16 vCPUs.", "r²SCAN+rVV10 single point with band energies, 4 runs (24 atoms, spin-polarised): from 90 s (3×3×3 k-mesh, bands at 15 k-points) to 2.4 min (72 k-points, bands at 48 k-points) on 16 vCPUs (AMD EPYC), summing to 8.0 min.", "r²SCAN+rVV10+SOC single point with band energies, 2 runs (24 atoms, 3×3×3 k-mesh): 7.4 min (bands at 15 k-points) and 26 min (with a search for the band edges over many further k-points) on 16 vCPUs (AMD EPYC).", "Together these used 28 vCPU-hours."]}}